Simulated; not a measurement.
{"material": "amorphous Si₅₉Y₃₅Ge₆ oxide", "family": "silicate glasses and oxynitrides", "design": {"base": "Si", "second": "Y", "second_percent": 35, "third": "Ge", "third_percent": 6, "fourth": null, "fourth_percent": 0, "nitrogen": 0}, "nominal_atomic_percent": {"Ge": 2.12, "O": 64.6, "Si": 20.88, "Y": 12.39}, "method": "One cell of this glass, which learned potentials quenched from the melt and DFT then relaxed. One cell's values scatter about the glass's. Springs kept the hot anions from pairing. So fast a quench leaves more disorder than a real glass has, and the composition may really crystallise or unmix. VASP then calculated the cells in r²SCAN+rVV10 at one k-point, without spin. A cell counts as relaxed if no force is over 0.15 eV/Å. A learned potential proposes how the ions follow a strain or a field, and directions in which it slides are pinned. That can leave one cell's modulus a fifth too high. The moduli are Voigt's averages, an upper bound. Neighbours are counted within 1.32 times the cation's usual distance to its three nearest anions, and their means are over the cations. The mean bond length averages each kind of bond's median. The formation energy is from the elements' crystals and molecules, whose runs had their own cutoff and k-meshes, with no correction. The electrons' responses are plain r²SCAN's. The spectrum is of independent electrons on a finer mesh, with the empty bands raised by HSE06's shift. Tauc's line is fitted where α is 30,000 to 200,000 per cm, and no gap is given where it ends well below the cells' lowest transitions. The index is at 633 nm, from ε∞ in a finite field, with that spectrum's dispersion.", "check_against_measurements": {"summary": "Against measurements on dense films and bulk glasses of oxides and oxynitrides, this method's mean error, and its root-mean-square error in a change, were: density 1% low and 5% (45 cases); Young's modulus 18% low and 21% (29 cases); index 1% high and 3% (34 cases); dielectric constant κ 3% low and 37% (76 cases); Tauc gap 13% low and 23% (31 cases, and 1 with no value). Over amorphous materials of all sorts, they were 1% high and 2% for 50 bond lengths, and 1% high and 13% for 53 coordination numbers. No formation energy or thermal conductivity was compared.", "properties": {"density": {"bar": "met", "least_change_taken_as_resolved": "12%"}, "Young's modulus": {"bar": "missed, with an error in a change of 21% (23% among films), against a bar of 11% and 64% for predicting no change", "least_change_taken_as_resolved": "26%"}, "refractive index": {"bar": "missed, with an error in a change of 4.1% among films, against a bar of 3.5% and 19% for predicting no change", "least_change_taken_as_resolved": "7%"}, "dielectric constant κ": {"bar": "missed, with an error in a change of 37% (45% among films), against a bar of 15% and 90% for predicting no change", "least_change_taken_as_resolved": "57%"}, "Tauc gap": {"bar": "missed, with an error in a change of 23%, against a bar of 9% and 39% for predicting no change", "least_change_taken_as_resolved": "26%"}, "mean bond length": {"bar": "missed, with an error in a change of 2.7% among films, against a bar of 2% and 22% for predicting no change", "least_change_taken_as_resolved": "4%"}, "mean coordination number": {"bar": "missed, with an error in a change of 13% (15% among films), against a bar of 10% and 69% for predicting no change", "least_change_taken_as_resolved": "17%"}}}, "atoms_in_the_cell": {"Ge": 2, "O": 64, "Si": 21, "Y": 12}, "density_g_per_cm3": 3.368, "youngs_modulus_gpa": 75.367, "mean_coordination": 4.743, "mean_bond_length_angstrom": 1.922, "formation_energy_ev_per_atom": -3.184, "static_dielectric_constant": 7.728, "refractive_index": 1.657, "tauc_gap_ev": 6.365, "bulk_modulus_gpa": 57.284, "shear_modulus_gpa": 29.423, "electronic_dielectric_constant": 2.7, "hse06_gap_between_levels_at_gamma_ev": 5.503, "failures": [], "structure_from_the_learned_potential": {"cubic_cell_side_angstrom": 11.202, "positions_angstrom": {"Ge": [[10.039, 5.324, 7.612], [8.93, 7.929, 3.069]], "O": [[9.135, 9.618, 3.14], [3.366, 11.098, 2.46], [6.334, 2.654, 2.056], [2.867, 8.076, 3.124], [8.415, 8.434, 9.228], [10.962, 3.858, 7.369], [10.078, 6.612, 3.368], [6.486, 0.766, 3.889], [8.407, 5.083, 8.185], [5.445, 4.292, 0.104], [10.354, 3.273, 4.803], [9.905, 4.403, 1.987], [1.612, 3.903, 5.329], [10.742, 6.668, 8.436], [3.06, 5.574, 0.392], [3.759, 2.374, 3.456], [7.525, 6.375, 10.695], [3.396, 8.146, 5.651], [1.134, 6.537, 5.298], [1.074, 10.943, 10.706], [5.275, 1.703, 8.628], [4.284, 3.428, 6.675], [3.329, 5.729, 4.217], [3.581, 1.704, 0.736], [1.991, 7.74, 7.813], [7.494, 0.208, 8.87], [7.522, 2.64, 7.849], [3.79, 11.104, 9.698], [7.331, 4.234, 5.81], [10.572, 2.506, 0.427], [6.657, 0.147, 1.2], [2.56, 2.203, 9.276], [7.112, 5.213, 1.928], [6.012, 9.1, 10.556], [5.993, 4.928, 8.038], [9.781, 6.077, 6.047], [4.392, 8.453, 8.185], [4.889, 6.673, 10.146], [1.267, 10.356, 7.396], [8.343, 7.605, 1.469], [5.326, 7.45, 4.137], [3.627, 8.738, 0.187], [7.826, 7.289, 4.262], [3.794, 4.524, 9.209], [3.285, 0.834, 7.246], [6.624, 9.592, 4.999], [10.074, 4.923, 10.505], [1.04, 5.147, 3.039], [8.754, 11.117, 5.237], [3.863, 6.012, 7.05], [5.698, 7.342, 1.288], [0.012, 6.6, 1.057], [10.884, 9.296, 5.041], [0.891, 9.363, 1.685], [1.48, 1.806, 2.116], [0.755, 1.672, 6.465], [8.644, 1.448, 2.536], [11.009, 0.217, 3.711], [9.94, 9.586, 0.068], [6.4, 0.694, 6.415], [2.454, 0.232, 5.093], [6.622, 7.43, 6.549], [0.915, 8.381, 10.508], [8.04, 3.427, 0.248]], "Si": [[5.029, 7.973, 11.14], [4.398, 4.634, 7.696], [6.71, 1.259, 8.004], [4.244, 5.177, 10.615], [0.299, 3.161, 5.991], [7.295, 4.174, 7.407], [3.478, 7.573, 7.198], [1.784, 5.318, 4.537], [0.334, 9.67, 0.193], [10.91, 5.68, 2.294], [6.535, 7.963, 5.082], [7.126, 6.588, 1.013], [3.723, 7.318, 4.273], [1.806, 0.417, 6.571], [9.947, 10.41, 4.35], [6.687, 3.858, 1.04], [3.721, 1.253, 8.786], [9.624, 3.809, 0.304], [3.083, 1.535, 2.292], [7.131, 11.112, 5.143], [7.085, 1.217, 2.362]], "Y": [[4.333, 1.767, 5.366], [0.185, 7.847, 6.604], [2.076, 7.357, 1.128], [1.747, 10.026, 3.57], [7.983, 10.132, 10.473], [6.637, 7.329, 8.672], [10.628, 2.151, 2.798], [4.563, 10.918, 0.546], [8.764, 4.991, 4.536], [9.848, 7.151, 10.397], [1.439, 1.859, 11.008], [2.395, 9.45, 9.154]]}}, "structure_relaxed_by_dft": {"cubic_cell_side_angstrom": 11.169, "positions_angstrom": {"Ge": [[10.022, 5.274, 7.629], [8.938, 7.942, 3.066]], "O": [[9.085, 9.644, 3.113], [3.332, 11.078, 2.442], [6.293, 2.636, 2.072], [2.934, 8.05, 3.059], [8.4, 8.41, 9.204], [10.911, 3.788, 7.381], [10.07, 6.602, 3.34], [6.439, 0.775, 3.917], [8.363, 5.124, 8.162], [5.411, 4.261, 0.105], [10.32, 3.267, 4.777], [9.856, 4.39, 1.953], [1.584, 3.977, 5.356], [10.738, 6.633, 8.42], [3.019, 5.508, 0.392], [3.731, 2.394, 3.447], [7.496, 6.347, 10.678], [3.452, 8.131, 5.599], [1.166, 6.636, 5.153], [1.086, 10.916, 10.722], [5.261, 1.731, 8.642], [4.278, 3.406, 6.643], [3.347, 5.702, 4.17], [3.582, 1.712, 0.723], [1.986, 7.737, 7.745], [7.473, 0.226, 8.901], [7.512, 2.659, 7.87], [3.778, 11.068, 9.656], [7.322, 4.217, 5.798], [10.511, 2.471, 0.423], [6.609, 0.124, 1.232], [2.532, 2.199, 9.237], [7.091, 5.189, 1.94], [5.991, 9.055, 10.524], [5.956, 4.927, 8.013], [9.829, 5.986, 6.022], [4.389, 8.42, 8.162], [4.854, 6.63, 10.119], [1.261, 10.35, 7.38], [8.3, 7.597, 1.488], [5.373, 7.403, 4.098], [3.592, 8.705, 0.166], [7.87, 7.3, 4.295], [3.759, 4.496, 9.167], [3.294, 0.846, 7.217], [6.602, 9.572, 5.015], [10.018, 4.874, 10.424], [1.037, 5.108, 3.001], [8.731, 11.118, 5.239], [3.819, 5.987, 7.004], [5.654, 7.307, 1.288], [0.008, 6.556, 1.012], [10.791, 9.243, 5.025], [0.878, 9.297, 1.709], [1.468, 1.841, 2.095], [0.78, 1.671, 6.371], [8.602, 1.435, 2.567], [11.012, 0.221, 3.724], [9.907, 9.56, 0.1], [6.395, 0.7, 6.444], [2.495, 0.201, 5.07], [6.606, 7.389, 6.543], [0.902, 8.36, 10.473], [7.986, 3.397, 0.248]], "Si": [[4.996, 7.936, 11.102], [4.366, 4.62, 7.658], [6.696, 1.277, 8.025], [4.21, 5.134, 10.579], [0.292, 3.165, 5.968], [7.267, 4.18, 7.397], [3.481, 7.559, 7.148], [1.787, 5.34, 4.489], [0.333, 9.636, 0.217], [10.874, 5.653, 2.263], [6.545, 7.939, 5.079], [7.097, 6.569, 1.03], [3.766, 7.287, 4.223], [1.823, 0.419, 6.536], [9.912, 10.405, 4.34], [6.645, 3.837, 1.055], [3.711, 1.26, 8.761], [9.571, 3.78, 0.287], [3.064, 1.553, 2.278], [7.109, 11.092, 5.166], [7.043, 1.202, 2.383]], "Y": [[4.349, 1.754, 5.324], [0.158, 7.799, 6.566], [2.067, 7.311, 1.112], [1.772, 9.955, 3.578], [7.96, 10.094, 10.481], [6.621, 7.308, 8.66], [10.591, 2.135, 2.788], [4.533, 10.879, 0.541], [8.735, 4.971, 4.505], [9.819, 7.122, 10.355], [1.417, 1.878, 10.975], [2.382, 9.418, 9.125]]}}, "run_times": ["melt and quench on the learned potential PET-MAD-S 1.6 (with VASP's single points, to correct its pressure), 6 runs (96 to 99 atoms): 5,118 to 7,444 s each on 4 vCPUs (AMD EPYC, Intel Xeon).", "r²SCAN+rVV10 relaxation in VASP, 6 runs (96 to 99 atoms): 394 to 1,539 s each on 16 vCPUs (AMD EPYC, Intel Xeon).", "r²SCAN response to a field in VASP, 4 runs (96 to 99 atoms): 1,271 to 2,756 s each on 16 vCPUs (AMD EPYC).", "r²SCAN+rVV10 force constants in VASP, 4 runs (96 to 99 atoms): 639 to 1,496 s each on 16 vCPUs (AMD EPYC, Intel Xeon).", "r²SCAN+rVV10 elastic constants in VASP, 6 runs (96 to 99 atoms): 1,523 to 2,320 s each on 16 vCPUs (AMD EPYC, Intel Xeon).", "HSE06 levels in VASP, 4 runs (96 to 99 atoms): 137 to 245 s each on 16 vCPUs (AMD EPYC, Intel Xeon).", "r²SCAN optical spectrum in VASP, 4 runs (96 to 99 atoms): 678 to 1,116 s each on 16 vCPUs (AMD EPYC)."]}